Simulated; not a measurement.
{"formula": "LaCo2Si", "space_group": "P6_3/mmc", "property": "orbital make-up of the electronic states", "method": {"name": "r²SCAN, with Löwdin's projections of the states", "program": "our DFT code", "known_error": "In our tests on 61 crystals, our DFT code and VASP agreed within 0.05 eV on a centre and 1 point on a share nine times in ten, but another choice of orbitals often changes a share by 10 to 60% of itself, and typically moves a centre by 0.1 eV, or by 0.3 for an early metal's d and 0.7 for a metal's p."}, "notes": ["Our DFT code projects the states on free atoms' orbitals, made orthogonal by Löwdin's method, and our own script averages over energy, so counts and shares are approximate.", "A shell's centre is the mean energy of the middle 80% of its filled states, over all its element's atoms, and its marks are the means around their 10% and 90% points. Its count includes its share of the bonds, so a formally empty shell has one too.", "Energies are from the Fermi level, and states are counted down to −12 eV, or −17 for La 5d and Si 3p. A shell may have gaps between its marks, so its centre is a mean and needn't be a level. Weight in a distant band can pull a mark far out, and the centre too.", "Densities of states are of both spins, and are converged to about 5%, except beside narrow peaks and in dips. Those at the Fermi level are averaged over about 0.1 eV, so beside a steep edge they take in its tail.", "The rest of the states lies in shells that aren't named, such as most elements' outer s, or in no orbital, as between the atoms. Most metals' empty p shells aren't projected on, so their neighbours' counts and shares take in part of that weight.", "The d shell of La is wide enough to take in part of the neighbours' states, so its weight in the filled states and at the Fermi level can be too high.", "The f shell of La is empty in the free atom, so its count is mixed in from other states, and its weight in the filled states and at the Fermi level depends much on the projection.", "The remaining notes are on the crystal's structure and ground state.", "r²SCAN puts the magnetic metals Cr, Fe and Co too low in energy beside many of their compounds, so one that has been made can seem unstable, most of all where that element is among its competing phases.", "r²SCAN can give a metal moments that are too large, or that the real one lacks, and can choose the wrong order."], "structure": {"cell": {"a": 4.072, "c": 10.32}, "sites": [["La", "2c", "1/3", "2/3", 0.25], ["Co", "4f", "1/3", "2/3", 0.5208], ["Si", "2a", 0, 0, 0]], "relaxed_in": "r²SCAN", "starting_structure": "a calculated one from the Alexandria database"}, "values": {"filled_shells": {"La 5d": {"electrons_per_atom": 2.2, "centre_eV": -2.28, "lower_mark_eV": -6.2, "upper_mark_eV": -0.3}, "La 4f": {"electrons_per_atom": 0.2, "centre_eV": -1.92, "lower_mark_eV": -4.4, "upper_mark_eV": -0.3}, "Co 3d": {"electrons_per_atom": 7.8, "centre_eV": -2.73, "lower_mark_eV": -4.5, "upper_mark_eV": -1.1}, "Si 3p": {"electrons_per_atom": 3.2, "centre_eV": -3.58, "lower_mark_eV": -5.8, "upper_mark_eV": -1.0}}, "states_at_the_fermi_level_per_eV_per_atom": 0.8, "mean_states_per_eV_per_atom_in_ranges_from_the_fermi_level": {"−1.5 to 0 eV": 0.68, "−0.3 to 0 eV": 0.61, "0 to 0.3 eV": 1.02, "0 to 1.5 eV": 1.05}, "shares_at_the_fermi_level_percent": {"Co 3d": 54, "La 5d": 29, "Si 3p": 6, "La 4f": 3, "the rest": 8}, "states_at_the_fermi_level_per_eV_per_atom_of_its_element": {"La 5d": 0.92, "La 4f": 0.09, "Co 3d": 0.86, "Si 3p": 0.2}}, "ground_state": {"method": "r²SCAN", "program": "our DFT code", "energy_above_hull_meV_per_atom": 102, "magnetic_order": "ferromagnetic"}, "notes_on_the_results": {"notes": ["Within 1.5 eV of the Fermi level the density of states, per eV and atom and averaged over about 0.1 eV, is highest (1.44) at the lower end of that range. Within 1.5 eV of the Fermi level it is lowest (0.49) at −0.50 eV."]}, "run_times": {"this_property": ["Our DFT code, r²SCAN single point with density of states (8 atoms, 400 k-points, 2,527-point k-mesh for the density of states, spin-polarised): 15 s on 16 vCPUs (AMD EPYC)."]}}